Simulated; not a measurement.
{"formula": "MgInGaSe4", "space_group": "I-4", "property": "infrared spectrum", "method": {"name": "r²SCAN+rVV10, from the harmonic vibrations at Γ and the Born charges, with the response to a field in r²SCAN", "program": "dft", "known_error": "In our tests of r²SCAN on 200 measured infrared and Raman lines of 41 crystals, half of the frequencies were within 1.6% and nine in ten within 7%, soft ones worst, but no intensity was compared with a measurement."}, "notes": ["By symmetry, the optical modes are 3A, seen in Raman spectra alone; and 5B + 5E, seen in both Raman and infrared spectra.", "Only a few kinds of bond are examined in naming a mode's motion, so it may also stretch others.", "The lines are at their harmonic, transverse frequencies. Stability away from Γ wasn't calculated. Intensities are areas, averaged over directions and for a mole of the formula as it's written. A relative one has the largest as 100, and is null where symmetry forbids the line. Brackets give the direction of the field that is absorbed. Only the main shares of the kinetic energy are given.", "The remaining notes are on the crystal's structure and ground state.", "The gap in r²SCAN+rVV10 is typically 20 to 30% too narrow, by our tests."], "values": {"infrared_active_lines": 10, "strongest_line_cm-1": 273, "its_intensity_km_per_mol": 511, "total_intensity_km_per_mol": 1523, "highest_polar_longitudinal_frequency_cm-1": 312, "lines": [{"frequency_cm-1": 71, "symmetry": "E (⊥ c)", "relative_intensity": 5, "raman_active": true, "kinetic_energy": "Se 65%, In 25%"}, {"frequency_cm-1": 85, "symmetry": "B (∥ c)", "relative_intensity": 3, "raman_active": true, "kinetic_energy": "Se 48%, In 37%"}, {"frequency_cm-1": 98, "symmetry": "E (⊥ c)", "relative_intensity": 0, "raman_active": true, "kinetic_energy": "Se 59%, Ga 18%"}, {"frequency_cm-1": 115, "symmetry": "B (∥ c)", "relative_intensity": 5, "raman_active": true, "kinetic_energy": "Se 63%, Ga 35%"}, {"frequency_cm-1": 128, "symmetry": "A", "relative_intensity": null, "raman_active": true, "kinetic_energy": "Se 100%"}, {"frequency_cm-1": 177, "symmetry": "A", "relative_intensity": null, "raman_active": true, "kinetic_energy": "Se 100%"}, {"frequency_cm-1": 199, "symmetry": "A", "relative_intensity": null, "raman_active": true, "kinetic_energy": "Se 100%"}, {"frequency_cm-1": 207, "symmetry": "E (⊥ c)", "relative_intensity": 42, "raman_active": true, "kinetic_energy": "Se 58%, In 39%"}, {"frequency_cm-1": 215, "symmetry": "B (∥ c)", "relative_intensity": 60, "raman_active": true, "kinetic_energy": "Se 62%, Ga 27%", "motion": "stretches Ga–Se"}, {"frequency_cm-1": 220, "symmetry": "B (∥ c)", "relative_intensity": 0, "raman_active": true, "kinetic_energy": "Se 47%, In 28%, Ga 24%"}, {"frequency_cm-1": 249, "symmetry": "E (⊥ c)", "relative_intensity": 52, "raman_active": true, "kinetic_energy": "Ga 60%, Se 39%", "motion": "stretches Ga–Se"}, {"frequency_cm-1": 273, "symmetry": "E (⊥ c)", "relative_intensity": 100, "raman_active": true, "kinetic_energy": "Mg 82%, Se 18%", "motion": "stretches Mg–Se"}, {"frequency_cm-1": 295, "symmetry": "B (∥ c)", "relative_intensity": 31, "raman_active": true, "kinetic_energy": "Mg 79%, Se 20%", "motion": "stretches Mg–Se"}]}, "structure": {"cell": {"a": 5.873, "c": 10.936}, "sites": [["Mg", "2a", 0, 0, 0], ["In", "2b", 0, 0, 0.5], ["Ga", "2c", 0, 0.5, 0.25], ["Se", "8g", 0.2461, 0.2509, 0.8594]], "relaxed_in": "r²SCAN+rVV10", "starting_structure": "a calculated one from the Alexandria database"}, "ground_state": {"method": "r²SCAN+rVV10", "program": "dft", "energy_above_hull_meV_per_atom": 7, "magnetic_order": "none"}, "notes_on_the_results": {"notes": ["The Born charges, as means over directions and each element's atoms, are 2.00 for Mg, 2.78 for In, 2.54 for Ga and −1.83 for Se. A line's dipole needn't follow from the mean Born charges, since their principal values run from −2.43 to −1.06 for Se."]}, "run_times": {"this_property": ["r²SCAN+rVV10 finite-difference Γ-point phonons with their ground state (7 atoms, 75 k-points): 27 s on 16 vCPUs (AMD EPYC).", "r²SCAN DFPT permittivity and Born charges with their ground state (7 atoms, 75 k-points, further k-points of its own for the field's response): 22 s on 16 vCPUs (AMD EPYC).", "Together these used 13 vCPU-minutes."]}}